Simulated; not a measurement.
{"formula": "Sr3AlV2O9", "space_group": "P-3m1", "property": "relaxed structure and formation energy", "method": {"name": "r²SCAN+U (U = 1 eV on V)", "program": "dft", "known_error": "On oxides and halides with a U in our tests, it missed measured formation enthalpies by 0.03 eV per atom and volumes by 1% on average. Its competing phases and elements may have used any of our builds. Put on one zero, their energies agreed within 0.13 meV per atom in nine of ten, but about one magnetic run in fifty ended in another state."}, "notes": ["A learned potential took the relaxation's first steps, and DFT finished it. No distortion of lower symmetry was looked for, except any that an order of spins or orbitals brings, so the crystal may be unstable against one.", "The hull is built from a list of measured and predicted phases of these elements, in the same method. Most of those were relaxed by a learned potential and then loosely by DFT, which in a few left the potential's cell as it was.", "The energies of the metals with a U, and of O₂, F₂ and Cl₂, each have a shift that is fitted to measured formation enthalpies.", "The states at the Fermi level are averaged over about 0.1 eV.", "A label such as Sr1 counts that element's sites, in the structure's order.", "The formation energy is relative to fcc Sr (ferromagnetic in r²SCAN, unlike the real metal; the moments lower that metal by about 8 meV per Sr atom), fcc Al, V's fitted energy and O₂'s fitted energy.", "Our list of phases has no other structure of this formula, so none was compared.", "r²SCAN+U can choose the wrong magnetic order, or give one to a crystal that really has none.", "A U can give moments to a compound with one d electron that really has none, as it does the metal SrVO₃, and VO₂, whose ions really pair."], "caution": "Some of these results are doubtful; see the notes after them.", "structure": {"cell": {"a": 5.385, "c": 6.611}, "sites": [["Sr", "1a", 0, 0, 0], ["Sr", "2d", "1/3", "2/3", 0.3324], ["Al", "1b", 0, 0, 0.5], ["V", "2d", "1/3", "2/3", 0.8253], ["O", "3e", 0.5, 0, 0], ["O", "6i", 0.1671, 0.8329, 0.6671]], "relaxed_in": "r²SCAN+U (U = 1 eV on V)", "before_relaxation": {"source": "a calculated one from the Alexandria database", "space_group": "P-3m1", "cell": {"a": 5.473, "c": 6.667}, "sites": [["Sr", "1a", 0, 0, 0], ["Sr", "2d", "1/3", "2/3", 0.3318], ["Al", "1b", 0, 0, 0.5], ["V", "2d", "1/3", "2/3", 0.8247], ["O", "3e", 0.5, 0, 0], ["O", "6i", 0.1662, 0.8338, 0.667]]}}, "values": {"formation_energy_eV_per_atom": -3.048, "energy_above_hull_meV_per_atom": 56, "band_gap_eV": 0.0, "states_at_fermi_level_per_eV_per_atom": 0.2, "unenhanced_sommerfeld_coefficient_mJ_per_K2_per_mol_of_atoms": 0.47, "density_g_per_cm3": 5.36, "volume_Å3_per_atom": 11.07, "magnetic_order": "ferromagnetic", "kind_of_order_is_decided_in_this_method": false, "net_moment_μB_per_formula_unit": 1.0, "dimensions_of_bonding": 3, "is_polar": false, "nearest_neighbours_Å": {"V–O": 1.87, "Al–O": 1.91, "Sr–O": 2.69}, "neighbours": {"Sr1": "12 O (6 at 2.69 and 6 at 2.70 Å) [SrO₁₂ cuboctahedron]", "Sr2": "12 O (9 at 2.69 and 3 at 2.70 Å) [SrO₁₂ cuboctahedron]", "Al": "6 O at 1.91 Å [AlO₆ octahedron]", "V": "6 O (3 at 1.87 and 3 at 1.94 Å) [VO₆ octahedron]", "O1": "2 V at 1.94 Å (180° apart) and 4 Sr at 2.69 Å", "O2": "1 V at 1.87 Å, 1 Al at 1.91 Å (V–O–Al 179°) and 4 Sr (2 at 2.69 and 2 at 2.70 Å)"}, "shortest_distances_of_other_pairs_Å": {"Sr–V": 3.26, "Sr–Al": 3.3, "Al–V": 3.78, "Sr–Sr": 3.81, "V–V": 3.87}, "lowest_mixture_of_other_formulas": [{"formula": "Sr3V2O8", "space_group": "R-3m", "share_of_atoms": 0.433, "formation_energy_eV_per_atom": -3.057, "structure_is_from": "the Materials Project"}, {"formula": "SrVO3", "space_group": "Cmmm", "share_of_atoms": 0.333, "formation_energy_eV_per_atom": -2.951, "structure_is_by_analogy": true}, {"formula": "SrAl2O4", "space_group": "P2_1", "share_of_atoms": 0.233, "formation_energy_eV_per_atom": -3.408, "structure_is_from": "the Materials Project"}], "energy_above_that_mixture_meV_per_atom": 56}, "notes_on_the_results": {"notes": ["Through its 12 O, Sr1 shares faces with 6 Sr, 2 Al and 6 V, and corners with 12 Sr. Through its 12 O, Sr2 shares faces with 6 Sr, 3 Al and 5 V, and corners with 12 Sr. Through its 6 O, Al shares faces with 8 Sr, and corners with 6 V. Through its 6 O, V shares faces with 8 Sr, and corners with 3 Al and 3 V (V–O–V 180°).", "The magnetic order is undecided, since the lowest states are too close to rank with confidence.", "The V ions lie on a symmetry axis and, by a rough count from the net moment, may have their d level partly filled, and no run started from a Jahn–Teller distortion that alternates from ion to ion. So r²SCAN+U could have missed a gap that needs such a distortion, or an order of the orbitals or charges.", "Occupations of the d shells' natural orbitals, out of 1 for each spin, with U = 1 eV on V: V, majority 0.44 × 2, 0.37, 0.35 × 2 and minority 0.33 × 2, 0.22, 0.21 × 2.", "The electrons with a U may settle in several states, and this is the lowest that a search found in this cell.", "Its Fermi level lies about 0.5 eV above a gap of about 1.0 eV, with 1 electron between them for every 15 atoms.", "The crystal comes out as a metal with its U, which suits insulators: a U favours moments, and an order of charges or orbitals that would open a gap can be missed."]}, "run_times": {"relaxation_and_ground_state": ["The learned potential PET-OMat, first guess at the structure, which DFT may not use (15 atoms): 10 s on 4 vCPUs (AMD EPYC).", "r²SCAN+U single point, 6 runs (15 atoms): from 7 s (144 k-points, light settings) to 22 s (144 k-points, spin-polarised, light settings) on 4 vCPUs, summing to 67 s.", "r²SCAN+U single point, 9 runs (spin-polarised): from 8 s (15 atoms, 384 k-points, light settings) to 8.2 min (60 atoms, 288 k-points) on 16 vCPUs, summing to 13 min.", "r²SCAN+U search for the lowest filling of the orbitals, 2 runs (15 atoms, 18 k-points, spin-polarised, light settings): 6 to 36 s each on 4 vCPUs (AMD EPYC).", "r²SCAN+U relaxation, 4 runs (spin-polarised): from 16 s (15 atoms, 288 k-points, 6 steps) to 6.0 min (60 atoms, 288 k-points, 8 steps) on 16 vCPUs, summing to 11 min.", "r²SCAN+U single point, 2 runs (30 atoms, 72 k-points, spin-polarised, light settings): 12 to 20 s each on 16 vCPUs.", "r²SCAN+U single point (30 atoms, 576 k-points, spin-polarised): 6.0 min on 32 vCPUs (AMD EPYC).", "r²SCAN+U single point (15 atoms, 36 k-points, spin-polarised, light settings): 7 s on 4 vCPUs (AMD EPYC).", "r²SCAN+U relaxation, with its SCF unconverged (30 atoms, 576 k-points, spin-polarised): 11 min on 16 vCPUs (AMD EPYC).", "r²SCAN+U relaxation (30 atoms, 576 k-points, spin-polarised, 2 steps): 18 min on 32 vCPUs (Intel Xeon).", "r²SCAN+U single point with band energies, 2 runs (15 atoms, 1,152 k-points, spin-polarised): 17 s (bands at 13 k-points) and 18 s (bands at 131 k-points) on 16 vCPUs (AMD EPYC).", "Together these used 22 vCPU-hours."]}}